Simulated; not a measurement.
{"formula": "Sc4PdAgGa2", "space_group": "R-3m", "property": "optical response and colour of a metal", "method": {"name": "r²SCAN", "program": "dft", "known_error": "In our tests on 21 metals, its reflectance near 633 nm missed the measured one by 4 percentage points in the median, but by 19 to 28 in copper, TiN and AuAl₂, and in an earlier test by 38 in VN."}, "notes": ["The spectrum is that of independent particles, without local fields or spin–orbit coupling. The free electrons' damping isn't calculated, but taken as 0.1 eV. The transitions between bands are smeared by 0.1 eV, and their lifetimes, which would smooth peaks and dips, are left out.", "A reflectance is a flat surface's at normal incidence, and the colour is that of its mirror reflection in daylight. They and ε are means over polarisations. The film is free-standing and has that mean ε, and the sunlight is AM1.5G. The sphere is far smaller than the wavelength, and a value for a range is a mean over photon energy.", "The lowest plasmon is taken as the first energy at which ε₁ rises through zero with an ε₂ under 2, or under 5 if that zero is sharp. The strongest peak of energy loss can lie far higher. Over 8 eV ε₁ often grazes zero, so the plasmon can be many eV wide, and another zero could have counted. Its energy hasn't been tested against measurement."], "structure": {"cell": {"a": 4.75, "c": 23.225}, "sites": [["Sc", "6c", 0, 0, 0.1221], ["Sc", "6c", 0, 0, 0.3726], ["Pd", "3a", 0, 0, 0], ["Ag", "3b", 0, 0, 0.5], ["Ga", "6c", 0, 0, 0.2477]], "relaxed_in": "r²SCAN", "starting_structure": "a calculated one from the Alexandria database"}, "values": {"unscreened_plasma_energy_of_free_electrons_eV": 3.53, "polarisation_of_plasmon_and_onset": "none, as they are those of the mean ε", "lowest_plasmon_eV": 13.1, "interband_onset_eV": null, "reflectance_percent": {"450 nm": 38, "550 nm": 42, "633 nm": 42, "650 nm": 42}, "permittivity_at_633_nm": {"ε1": 2.7, "ε2": 12}, "interband_ε2": {"0.5 eV": 62, "0.75 eV": 20, "1 eV": 13, "1.25 eV": 14, "1.5 eV": 13, "2 eV": 12, "3 eV": 9.5, "5 eV": 10}, "colour_CIELAB": {"L*": 71, "a*": 0, "b*": 4, "C*": 4}, "sunlight_absorbed_by_an_opaque_piece_percent": 49, "daylight_through_a_10_nm_film_percent": 36, "width_of_hyperbolic_range_eV": 0.0, "absorption_of_a_small_sphere_in_water_um2_per_um3": {"400 to 700 nm": 19, "700 to 1350 nm": 9.9}, "mean_interband_ε2_from_800_to_2500_nm": 19}, "ground_state": {"method": "r²SCAN", "program": "dft", "energy_above_hull_meV_per_atom": 14, "magnetic_order": "none"}, "notes_on_the_results": {"notes": ["The mean ε₁ first rises through zero at 1.62 eV, but with an ε₂ of 12 that is too damped to count as a plasmon. The lowest zero that is sharp, or has little loss, is the plasmon at 13.10 eV.", "Up to 8 eV, the mean ε₂ of the transitions between bands has a local peak of 13 at 4.0 eV. It is already over 1 at 0.3 eV, the lowest energy that is looked at, so no onset is given. A clear window, in which it stays under 1 just above the plasmon, is looked for only where the plasmon lies under 5 eV.", "The absorption of a small sphere of it in water has no strong, clear peak between 0.5 and 5 eV, but rises to 49 μm² per μm³ by 5 eV. The sphere's plasmon needs ε₁ near −3.5 and a small ε₂."]}, "run_times": {"this_property": ["r²SCAN single point with independent-particle optics (8 atoms, 500 k-points, 124 bands, k·p interpolation between the k-points): 71 s on 4 vCPUs (AMD EPYC)."]}}